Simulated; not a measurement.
{"formula": "Sc6ZnGa5", "space_group": "Cmmm", "property": "orbital make-up of the electronic states", "method": {"name": "r²SCAN, with Löwdin's projections of the states", "program": "our DFT code", "known_error": "In our tests on 61 crystals, our DFT code and VASP agreed within 0.05 eV on a centre and 1 point on a share nine times in ten, but another choice of orbitals often changes a share by 10 to 60% of itself, and typically moves a centre by 0.1 eV, or by 0.3 for an early metal's d and 0.7 for a metal's p."}, "notes": ["Our DFT code projects the states on free atoms' orbitals, made orthogonal by Löwdin's method, and our own script averages over energy, so counts and shares are approximate.", "A shell's centre is the mean energy of the middle 80% of its filled states, over all its element's atoms, and its marks are the means around their 10% and 90% points. Its count includes its share of the bonds, so a formally empty shell has one too.", "In our tests against measurement (in arXiv:1505.05245 and arXiv:2007.11150), r²SCAN put the d states of Zn and Cd 1.6 to 3.2 eV too high.", "Energies are from the Fermi level, and states are counted down to −17 eV. A shell may have gaps between its marks, so its centre is a mean and needn't be a level. Weight in a distant band can pull a mark far out, and the centre too.", "Densities of states are of both spins, and are converged to about 5%, except beside narrow peaks and in dips. Those at the Fermi level are averaged over about 0.1 eV, so beside a steep edge they take in its tail.", "The rest of the states lies in shells that aren't named, such as most elements' outer s, or in no orbital, as between the atoms. Most metals' empty p shells aren't projected on, so their neighbours' counts and shares take in part of that weight.", "The d shell of Sc is wide enough to take in part of the neighbours' states, so its weight in the filled states and at the Fermi level can be too high."], "values": {"filled_shells": {"Sc 3d": {"electrons_per_atom": 2.0, "centre_eV": -1.91, "lower_mark_eV": -5.7, "upper_mark_eV": -0.3}, "Zn 3d": {"electrons_per_atom": 9.9, "centre_eV": -7.55, "lower_mark_eV": -7.7, "upper_mark_eV": -7.4}, "Ga 4s": {"electrons_per_atom": 1.2, "centre_eV": -6.75, "lower_mark_eV": -8.5, "upper_mark_eV": -3.7}, "Ga 4p": {"electrons_per_atom": 2.5, "centre_eV": -2.63, "lower_mark_eV": -6.1, "upper_mark_eV": -0.9}}, "states_at_the_fermi_level_per_eV_per_atom": 0.4, "mean_states_per_eV_per_atom_in_ranges_from_the_fermi_level": {"−1.5 to 0 eV": 0.49, "−0.3 to 0 eV": 0.47, "0 to 0.3 eV": 0.41, "0 to 1.5 eV": 0.99}, "shares_at_the_fermi_level_percent": {"Sc 3d": 78, "Ga 4p": 12, "Ga 4s": 2, "the rest": 7}, "states_at_the_fermi_level_per_eV_per_atom_of_its_element": {"Sc 3d": 0.63, "Zn 3d": 0.01, "Ga 4s": 0.024, "Ga 4p": 0.11}}, "structure": {"cell": {"a": 4.72, "b": 14.178, "c": 6.65}, "sites": [["Sc", "4k", 0, 0, 0.2509], ["Sc", "8n", 0, 0.3329, 0.2485], ["Zn", "2b", 0.5, 0, 0], ["Ga", "2c", 0.5, 0, 0.5], ["Ga", "4i", 0, 0.1626, 0], ["Ga", "4j", 0, 0.1666, 0.5]], "relaxed_in": "r²SCAN", "starting_structure": "a calculated one from the Alexandria database"}, "ground_state": {"method": "r²SCAN", "program": "our DFT code", "energy_above_hull_meV_per_atom": 35, "magnetic_order": "none"}, "notes_on_the_results": {"notes": ["Within 1.5 eV of the Fermi level the density of states, per eV and atom and averaged over about 0.1 eV, is highest (1.55) at +0.95 eV. Within 1.5 eV of the Fermi level it is lowest (0.40) at +0.30 eV."]}, "run_times": {"this_property": ["Our DFT code, r²SCAN single point with density of states (12 atoms, 384 k-points, 2,250-point k-mesh for the density of states): 58 s on 16 vCPUs (AMD EPYC)."]}}